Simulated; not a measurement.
{"subject": "Diffusion of one P adatom on W(110)", "series": ["Adatoms on W(110), in which the adatom changes", "P adatoms on metals' bcc (110) faces, in which the substrate's metal changes"], "substrate": "The cell has W₆₄ and one adatom, in 10.95 × 10.95 Å at 109°, and is 22.2 Å high. It was cut from the bcc crystal (a = 3.162 Å in r²SCAN+rVV10), with close-packed rows along x, and its lowest 32 atoms are held. The clean slab was relaxed in each semilocal method, also from one random shake, which found nothing lower by over 0.02 eV. No other reconstruction was tried, whatever the real face does.", "method": {"r²SCAN+rVV10": "Plane-wave PAW in the DFT code, with a cutoff of 450 eV (the middle of a smooth one), 3 × 3 k-points centred on Γ, Gaussian smearing of 0.15 eV extrapolated to zero, and a dipole correction. Sites and saddles were run without spin, unless a test of each found a lower magnetic state. Each site and saddle is converged to 0.03 eV/Å on DFT's own forces, and each saddle's DFT curvature along its path is negative or nearly zero, unless a doubt says otherwise. Forces had an SCF tolerance of 1e-6 eV an atom, which is looser than the default. Each energy had the default, and the program's search for lower electronic states.", "PBEsol": "Converged in the same way at its own lattice constant (-0.2%), with a cutoff of 420 eV. Its points began at r²SCAN+rVV10's, and it had no search of its own for other sites or paths.", "RPBE": "Converged in the same way at its own lattice constant (+1.1%), with a cutoff of 420 eV. Its points began at r²SCAN+rVV10's, and it had no search of its own for other sites or paths.", "search": "The learned potential PET-MAD-S v1.6.0 and then PET-OMAD-S v1.0.0, corrected to this case's 9 r²SCAN+rVV10 points, proposed the structures. From 6 unlike places it found 1 site and traced 2 paths between sites. Exchange with the surface's atoms isn't covered. Every energy here is DFT's, but which sites a saddle joins, and the stability of each point in other directions, rest on that corrected potential.", "left_out": "The energies have no zero-point or thermal part, and no spin–orbit coupling. The cell is neutral, and the surface has no defects but those named."}, "known_errors": ["Against 87 measured barriers on flat faces, mostly of metals, r²SCAN+rVV10's median error is 26% (0.08 eV), more often too high than too low, which misses our mark of 20%. Between cases that share an adatom or a substrate and differ by over 0.1 eV, it has the right order in 169 of 186 pairs, with a mean error of 47% of the mean difference. The measurements have errors too, and those of different laboratories sometimes differ severalfold. On the 67 that all three have, the median errors are 25% in r²SCAN+rVV10, 26% in PBEsol and 19% in RPBE.", "Against 26 measured adsorption energies of metal atoms, nearly all on metals, r²SCAN+rVV10's median error is 26% (0.53 eV; always guessing the measured median gives 15%), and it binds too strongly in 21. That misses our mark of 10%.", "A harder search from other starts, begun on another potential, was made for 24 random cases of this sort. It changed none of 31 barriers by over 0.03 eV, and 2 more had a value in only one of the searches. Rearranged structures are only met by chance, and it met one over 0.1 eV below the usual search's lowest in 1 of those cases. In one its lowest site was 1.6 eV (20%) higher.", "In 15 random cases on flat metals, two more layers with a finer k-mesh and more vacuum changed barriers by a mean of 0.01 eV (2% of their mean size) and at most 0.03 eV, and adsorption energies by a mean of 0.04 eV (1% or less of their mean size) and at most 0.14 eV. In 1 case the larger cell gave no barrier. In one more the two cells' lowest sites were unlike structures, 2.8 eV apart.", "In 11 random cases on flat metals, a wider cell changed barriers by a mean of 0.01 eV (3% of their mean size) and at most 0.07 eV, and adsorption energies by a mean of 0.04 eV (1% of their mean size) and at most 0.11 eV. In one more the two cells' lowest sites were unlike structures, 1.1 eV apart."], "meanings": "An adsorption energy is from the clean slab and the free atom, and is negative where the atom binds. A barrier for hopping is the highest saddle on the lowest route that was found from the adatom's lowest site to a copy of it, less that site's energy. A structure counts as rearranged, and not as a site, if an atom of the slab has left its place, or if the adatom lies over 2 Å below where it would touch the slab from above (by covalent radii).", "energies_eV": {"barrier for hopping, in the easiest direction": {"r²SCAN+rVV10": 0.924, "PBEsol": 0.89, "RPBE": 0.812}, "adsorption energy": {"r²SCAN+rVV10": -6.255, "PBEsol": -6.42, "RPBE": -5.59}}, "agreement_between_methods": ["The barrier for hopping spans 0.112 eV among these 3 methods, or 13% of their mean size.", "The adsorption energy spans 0.830 eV among these 3 methods, or 14% of their mean size.", "They agree on the sign of each energy that more than one of them gives."], "rates_per_second": {"about": "At 25, 100, 250 and 400 °C, for crossing one copy of that saddle from the site that its barrier counts from, by transition-state theory with no tunnelling or recrossing. Every method takes r²SCAN+rVV10's prefactors, which treat the adatom alone, on a held slab, as a quantum harmonic oscillator. The prefactors haven't been checked against measurements, and an error of 0.1 eV in a barrier changes a rate 49-fold at 25 °C and 5.6-fold at 400 °C.", "hopping, in the easiest direction": {"prefactor": "4.2e12, 4.2e12, 4.2e12, 4.2e12 (from vibrations of 4.0, 8.6 and 10.5 THz at the site, and 7.7 and 11.4 THz across the saddle)", "r²SCAN+rVV10": "1.0e-3, 1.4e0, 5.3e3, 5.1e5", "PBEsol": "3.8e-3, 4.0e0, 1.1e4, 9.1e5", "RPBE": "8.0e-2, 4.6e1, 6.3e4, 3.5e6", "fastest_over_slowest": "78, 33, 12, 6.9"}}, "routes_in_r²SCAN+rVV10": {"barrier for hopping, in the easiest direction": "Routes of this height span the whole plane. On the corrected potential one of them has 1 move, of 2.7 Å, and advances by (2.7, 0.0) Å."}, "sites_and_saddles_in_r²SCAN+rVV10": {"lowest site": {"place": "a long bridge (the lattice's own site)", "nearest_neighbours_A": "2 W at 2.38, 2 W at 2.75", "height_over_the_clean_slab's_outermost_atom_A": 1.71, "most_displaced_atom_of_the_slab": "W, by 0.09 Å", "adatom's_Bader_charge_e": -0.84, "adatom's_Hirshfeld_moment_muB": 0.0, "change_in_the_work_function_eV": 0.05, "atoms_around_the_adatom_A": "P 0.00 0.00 0.00; W 0.97 1.37 -1.70; W -0.97 -1.37 -1.70; W 1.80 -1.27 -1.65; W -1.80 1.27 -1.65; W 0.00 0.00 -3.87"}, "saddle of the hop": {"energy_over_the_lowest_site_eV": 0.924, "place": "a short bridge", "nearest_neighbours_A": "2 W at 2.35", "height_over_the_clean_slab's_outermost_atom_A": 1.89, "most_displaced_atom_of_the_slab": "W, by 0.09 Å", "adatom's_Bader_charge_e": -0.69, "adatom's_Hirshfeld_moment_muB": 0.0, "change_in_the_work_function_eV": 0.08, "adatom's_rough_share_of_the_motion_along_the_path": 0.96, "atoms_around_the_adatom_A": "P 0.00 0.00 0.00; W 1.45 0.01 -1.85; W -1.45 -0.01 -1.85; W 0.44 2.58 -1.86; W -0.44 -2.58 -1.86; W -2.30 2.59 -1.88; W 2.30 -2.59 -1.88"}}, "clean_surface": {"work_function_eV": {"r²SCAN+rVV10": 4.98, "PBEsol": 4.91, "RPBE": 4.67}, "top_layer's_d_band_centre_from_the_Fermi_level_eV": {"r²SCAN+rVV10": {"W": 0.0}}}, "free_atom": {"moment_muB": {"r²SCAN+rVV10": 3.0, "PBEsol": 3.0, "RPBE": 3.0}}, "run_times": ["r²SCAN+rVV10 relaxation of a bulk metal in the DFT code (1 atoms): 9 s on 8 vCPUs (AMD EPYC).", "r²SCAN+rVV10 relaxation of a clean slab (64 atoms): 432 s on 16 vCPUs (AMD EPYC).", "search for sites and paths on the learned potential PET-MAD-S v1.6.0 (65 atoms): 103 s on 8 vCPUs (AMD EPYC).", "r²SCAN+rVV10 single points that steer the search in the DFT code, 2 runs (65 atoms): 47 to 200 s each on 16 vCPUs (AMD EPYC, AMD EPYC 9755).", "search for sites and paths on the learned potential PET-OMAD-S v1.0.0, corrected to the DFT points so far, 2 runs (65 atoms): 129 to 134 s each on 8 vCPUs (AMD EPYC).", "r²SCAN+rVV10 points that settle a minimum, and its search for lower states, in the DFT code (65 atoms): 396 s on 16 vCPUs (AMD EPYC).", "r²SCAN+rVV10 points that settle a saddle, and its search for lower states, in the DFT code (65 atoms): 751 s on 16 vCPUs (Intel Xeon).", "r²SCAN+rVV10 single point of a clean slab, with the search for lower states, in the DFT code (64 atoms): 322 s on 16 vCPUs (AMD EPYC).", "r²SCAN+rVV10 states of a free atom in the DFT code (1 atoms): 36 s on 8 vCPUs (AMD EPYC).", "r²SCAN+rVV10 single points for the adatom's vibrations in the DFT code, 2 runs (65 atoms): 327 to 349 s each on 16 vCPUs (AMD EPYC 9755).", "PBEsol relaxation of a bulk metal in the DFT code (1 atoms): 8 s on 8 vCPUs (AMD EPYC).", "PBEsol relaxation of a clean slab, 2 runs (64 atoms): 22 to 196 s each on 16 vCPUs (AMD EPYC).", "PBEsol single point of a clean slab, with the search for lower states, in the DFT code (64 atoms): 198 s on 16 vCPUs (AMD EPYC).", "PBEsol states of a free atom in the DFT code (1 atoms): 12 s on 8 vCPUs (AMD EPYC).", "PBEsol points that settle a minimum, and its search for lower states, in the DFT code (65 atoms): 189 s on 16 vCPUs (AMD EPYC).", "PBEsol points that settle a saddle, and its search for lower states, in the DFT code (65 atoms): 208 s on 16 vCPUs (AMD EPYC).", "RPBE relaxation of a bulk metal in the DFT code (1 atoms): 7 s on 8 vCPUs (AMD EPYC).", "RPBE relaxation of a clean slab, 2 runs (64 atoms): 18 to 209 s each on 16 vCPUs (AMD EPYC).", "RPBE single point of a clean slab, with the search for lower states, in the DFT code (64 atoms): 231 s on 16 vCPUs (AMD EPYC).", "RPBE states of a free atom in the DFT code (1 atoms): 13 s on 8 vCPUs (AMD EPYC).", "RPBE points that settle a minimum, and its search for lower states, in the DFT code (65 atoms): 398 s on 16 vCPUs (Intel Xeon).", "RPBE points that settle a saddle, and its search for lower states, in the DFT code (65 atoms): 261 s on 16 vCPUs (AMD EPYC)."]}